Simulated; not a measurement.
{"formula": "Li4PbTiO6", "space_group": "C2", "property": "band gap", "method": {"name": "HSE06, without phonons or spin–orbit coupling, but for the values that name the coupling", "program": "dft", "known_error": "In our tests on 25 oxides of early transition metals to which it gave 2 to 4 eV, HSE06 missed the measured gap, mostly an edge of absorption, by 0.4 eV on average, and was usually too wide."}, "notes": ["HSE06's band edges were sought on its k-mesh, at points where the ground state's bands lie at or near their edges, and where its own levels pointed to a narrower gap. So a place that symmetry doesn't fix is usually taken from those bands, and is only rough.", "The change that spin–orbit coupling makes to the gap is from HSE06 made self-consistent with it.", "Coordinates of k are in the reciprocal axes of the conventional cell."], "structure": {"cell": {"a": 5.275, "b": 9.208, "c": 5.183, "beta": 109.12}, "sites": [["Li", "2a", 0, 0, 0], ["Li", "2a", 0, 0.3161, 0], ["Li", "2a", 0, 0.6882, 0], ["Li", "2b", 0, 0.1669, 0.5], ["Pb", "2b", 0, 0.5, 0.5], ["Ti", "2b", 0, 0.8343, 0.5], ["O", "4c", 0.2325, 0.8326, 0.2688], ["O", "4c", 0.2258, 0.6767, 0.7393], ["O", "4c", 0.2299, 0.9802, 0.7363]], "relaxed_in": "r²SCAN", "starting_structure": "a calculated one from the Open Quantum Materials Database"}, "values": {"band_gap_eV": 3.74, "gap_type": "indirect", "valence_top_at": "near k = (0.43, 0, −0.6)", "conduction_bottom_at": "Γ", "least_direct_gap_eV": 3.93, "least_direct_gap_at": "Γ", "band_gap_with_spin_orbit_eV": 3.74, "least_direct_gap_with_spin_orbit_eV": 3.94}, "ground_state": {"method": "r²SCAN", "program": "dft", "energy_above_hull_meV_per_atom": 49, "band_gap_eV": 2.75, "band_gap_with_spin_orbit_eV": 2.75, "magnetic_order": "none"}, "run_times": {"this_property": ["HSE06 single point with band energies, 2 runs (12 atoms): 15 s (36 k-points, bands at 1 k-point) and 18 s (80 k-points, bands at 8 k-points) on 16 vCPUs (Intel Xeon).", "HSE06+SOC single point with band energies (12 atoms, 36 k-points, bands at 1 k-point): 76 s on 16 vCPUs (Intel Xeon).", "Together these used 29 vCPU-minutes."]}}